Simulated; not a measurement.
{"formula": "LiTlNd2Mo4O16", "space_group": "C2/c", "property": "point defect", "of": {"defect": "Nb on Mo's site", "site": ["Mo", "8f", 0.0168, 0.0621, 0.0929]}, "method": {"name": "HSE06 supercell at one k-point, with the atoms held where r²SCAN left them after a search in PBEsol, and corrected for its size", "program": "VASP 6.6.1, with our DFT code for the band gap and the permittivities, and pydefect 0.10.1 for the correction", "known_error": "Only two deep acceptors' levels were checked, which were 0.06 and 0.13 eV deeper than measured; it binds localised holes less deeply than our study in r²SCAN, by up to 2 eV in the widest gaps."}, "notes": ["Only the nearest neighbours are listed, so longer bonds may be left out.", "In such a compound of Mo and Tl, HSE06's gap may be too wide as well as too narrow, and the levels' depths err with it.", "The remaining notes are on the crystal's structure and ground state.", "Nd is calculated as trivalent, with its 4f electrons held in the core, so their moment and levels are left out. Its PAW file is pslibrary's, regenerated with an added f projector that was set by agreement with VASP.", "The gap in r²SCAN is usually too narrow, but the 4f levels that are left out, above all Pr's and Tb's, can really lie inside a wide gap, and make the real one narrower still.", "The ground state's values with spin–orbit coupling are our DFT code's without it, plus the changes that VASP finds in r²SCAN, since our DFT code can't add it with our PAW files that hold 4f electrons in the core."], "values": {"host_band_gap_eV": 3.81, "stable_charges": [0, -1], "further_charges_may_be_stable": true, "transition_levels": [{"charges": "0/-1", "above_valence_band_eV": 0.75, "below_conduction_band_eV": 3.07}]}, "structure": {"cell": {"a": 5.331, "b": 12.956, "c": 19.656, "beta": 93.43}, "sites": [["Li", "4e", 0, 0.1848, 0.25], ["Tl", "4e", 0, 0.4649, 0.25], ["Nd", "8f", -0.0001, 0.3536, 0.0337], ["Mo", "8f", 0.0127, 0.2474, 0.6495], ["Mo", "8f", 0.0168, 0.0621, 0.0929], ["O", "8f", 0.1024, 0.0936, 0.3298], ["O", "8f", 0.1263, 0.3635, 0.8296], ["O", "8f", 0.1509, 0.1658, 0.0431], ["O", "8f", 0.1704, 0.2611, 0.5694], ["O", "8f", 0.2222, 0.044, 0.6022], ["O", "8f", 0.231, 0.2119, 0.715], ["O", "8f", 0.235, 0.1561, 0.8651], ["O", "8f", 0.2452, 0.4802, 0.5401]], "relaxed_in": "r²SCAN", "starting_structure": "a calculated one from the Materials Project"}, "ground_state": {"method": "r²SCAN", "program": "our DFT code", "energy_above_hull_meV_per_atom": 0, "magnetic_order_without_4f_moments": "none"}, "notes_on_the_results": {"notes": ["Charges from +1 to −1 were calculated, in a supercell of 144 atoms whose images lie 10.3 Å apart. There, at one mean-value k-point, away from Γ, VASP relaxed ten defect structures with PBEsol, and then, with r²SCAN, the best at each charge that the defect held. A relaxation stops, often at its first step in the second functional, once it is predicted to gain under 4 meV more in the first or 8 meV in the second, and that gain is counted. One that runs out of steps may have up to 50 meV left. The size correction (after Kumagai and Oba) uses a static permittivity of 11.8 to 16.1 by axis. Of two sites it is on the one that is lowest at a charge of −1, by 0.40 eV in PBEsol. Its other charges were started only there, and on another site its levels may differ.", "VASP then ran HSE06 on three of the defect's structures and on the perfect cell, with the atoms held. Those are the states that were stable in r²SCAN or might become so, with any other spin that lay lowest in PBEsol but that neither of the two could hold, and the hybrid hasn't tested any other charge. The valence-band top is the perfect cell's highest level, moved by r²SCAN's step from its k-point to the true top, and the gap of 3.8 eV is HSE06's by our DFT code. These values leave out spin–orbit coupling, which hardly changes the ground state's gap. The 4f electrons of Nd are held in the core, so any band edge, level or trapping that they would bring is left out.", "As the Fermi level rises through the gap, the defect's charge goes from 0 to −1. (0/−1) lies 0.75 eV above the valence-band top and 3.07 eV below the conduction-band bottom. No positive state was found to be stable in the gap (but no starting structure put a second hole into the first one's distortion).", "Counting from the valence-band top, the study from r²SCAN's energies, in the same gap, has (0/−1) at 1.13 eV. That study's energy at a charge of 0 isn't plain r²SCAN's, whose self-interaction tends to spread a carrier. The trapped hole's energy is taken from its orbital, as calculated in the same structure without that carrier.", "At a charge of −1, it has 4 O at 1.83 to 1.95 Å, where Mo had 4 O at 1.73 to 1.83 Å. At a charge of 0, with one unpaired electron and 47% of the atoms' spin on one Tl, it has 4 O at 1.84 to 1.93 Å, where Mo had 4 O at 1.73 to 1.83 Å.", "With self-interaction taken out, the study in r²SCAN traps a hole 1.13 eV from the valence-band top, at a charge of 0. Methods can differ by half an eV or more on such a carrier, even on one structure.", "Where Nb has a partly filled d or f shell, its levels are less sure, since its structures and spins come from semilocal functionals, and a hybrid too can misplace such a shell. At a charge of +1, r²SCAN's own state would be stable. It is left out, since this method can't put a further hole's energy on the same footing as the trapped first one's, so the defect may well turn positive."]}, "run_times": {"this_property": ["Our DFT code, r²SCAN single point, 2 runs (48 atoms): 14 s (20 k-points) and 26 s (75 k-points) on 16 vCPUs (Intel Xeon).", "Our DFT code, HSE06 single point with band energies (48 atoms, 12 k-points, bands at 2 k-points): 4.5 min on 32 vCPUs (Intel Xeon).", "Our DFT code, r²SCAN single point with band energies (48 atoms, 45 k-points, bands at 4 k-points): 31 s on 16 vCPUs (Intel Xeon).", "Our DFT code, r²SCAN DFPT Γ-point phonons, permittivity and Born charges with their ground state (48 atoms, 20 k-points, 72-point k-mesh for the field's response in a reduced basis): 1.8 h on 16 vCPUs (Intel Xeon).", "pydefect, finite-size charge corrections, 20 runs: 2 to 6 s each on 4 vCPUs, summing to 59 s.", "Its runs, timed or not, include those on the perfect crystal, and the semilocal search for the defect's structures."]}}